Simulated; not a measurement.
{"formula": "Sc4RhAu2Zn", "space_group": "R-3m", "property": "plasma frequency and Fermi velocity", "method": {"name": "r²SCAN", "program": "The DFT code and BoltzTraP2 26.3.1", "known_error": "In our tests on 28 metals, its plasma frequencies missed the measured ones by 13% in the median and were mostly too high, most of all in the magnets Fe and FeSn, at 1.7 and 2.6 times the measured."}, "notes": ["BoltzTraP2 interpolated the bands from 2891 irreducible k-points. The sums over the Fermi surface are at 300 K, without spin–orbit coupling. The plasma frequency is Drude's, unscreened. All electrons are taken to have one mean free path λ, which isn't calculated. Correlations that make electrons heavier are left out."], "structure": {"cell": {"a": 4.718, "c": 23.019}, "sites": [["Sc", "6c", 0, 0, 0.1203], ["Sc", "6c", 0, 0, 0.3712], ["Rh", "3a", 0, 0, 0], ["Au", "6c", 0, 0, 0.2442], ["Zn", "3b", 0, 0, 0.5]], "relaxed_in": "r²SCAN", "starting_structure": "a calculated one from the Alexandria database"}, "values": {"plasma_frequency_eV": 4.5, "rms_fermi_velocity_1e5_m_per_s": 4.85, "resistivity_times_mean_free_path_1e-16_ohm_m2": 12.3, "lowest_plasma_frequency_eV": 3.9, "highest_plasma_frequency_eV": 4.77, "resistivity_times_mean_free_path_along_best_axis_1e-16_ohm_m2": 11.1, "resistivity_times_mean_free_path_along_worst_axis_1e-16_ohm_m2": 15.8}, "ground_state": {"method": "r²SCAN", "program": "dft", "energy_above_hull_meV_per_atom": 30, "magnetic_order": "none"}, "notes_on_the_results": {"notes": ["The plasma frequency is 4.77 eV in the ab plane and 3.90 along c, with a root mean square of 4.50. On their own k-mesh, these sums have 0.61 states per eV and atom at the Fermi level.", "The resistivity times λ is 11.1 × 10⁻¹⁶ Ω m² in the ab plane and 15.8 along c, with a harmonic mean of 12.3."]}, "run_times": {"this_property": ["r²SCAN single point with band energies, 2 runs (8 atoms, 338 k-points): 18 s (bands at 58 k-points) and 25 s (bands at 144 k-points) on 4 vCPUs (AMD EPYC).", "r²SCAN single point with band energies, 8 runs (8 atoms, 338 k-points): from 7 s (bands at 320 k-points) to 27 s (bands at 1,445 k-points) on 16 vCPUs (AMD EPYC), summing to 2.2 min.", "BoltzTraP2, band interpolation and Boltzmann transport, 5 runs (8 atoms, 5 bands): from 4 s (58 irreducible k-points) to 56 s (2,891 irreducible k-points) on 4 vCPUs (AMD EPYC), summing to 83 s.", "Together these used 43 vCPU-minutes."]}}